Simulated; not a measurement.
{"formula": "Cd4TeSe3", "space_group": "P-43m", "property": "phonon-limited carrier mobility", "of": {"carriers": "electrons"}, "method": {"name": "Iterated Boltzmann equation with all phonons and electron–phonon matrix elements in PBEsol at the structure given, dipoles and quadrupoles included, on bands that our own script fitted to HSE06's, without spin–orbit coupling", "program": "ABINIT 10.8.3, and our DFT code for HSE06's bands", "known_error": "It leaves out defects, dopants and two-phonon scattering, and in our tests on ten mobilities it gave 0.7 to 3.2 times the measured value, and typically 1.7 times."}, "notes": ["The mobility is the ordered model's. Order can split the bands' edges, and scattering by disorder is left out, so the disordered alloy's may be several times lower.", "The permittivities are PBEsol's, with its gap widened by 1.01 eV, as much as HSE06 widens it between PBEsol's edges. 1/ε∞ − 1/ε₀, together with the polar phonons' energy, sets how strongly those of long wavelength scatter. The polar phonons that scatter most may lie below the highest. At shorter wavelengths the scattering keeps more of PBEsol's own screening.", "The remaining notes are on the crystal's structure and ground state.", "Without spin–orbit coupling, a narrow gap in r²SCAN+rVV10 of a compound of Sb, Te, Hg or Tl can be too wide as well as too narrow.", "With spin–orbit coupling a gap in r²SCAN+rVV10 is usually too narrow, so it needn't be nearer the real one than the gap without."], "caution": "Some of these results are doubtful; see the notes after them.", "structure": {"cell": {"a": 6.206}, "sites": [["Cd", "4e", 0.2589, 0.2589, 0.2589], ["Te", "1a", 0, 0, 0], ["Se", "3c", 0, 0.5, 0.5]], "relaxed_in": "r²SCAN+rVV10", "starting_structure": "an ordered model of a disordered alloy, made by putting other elements into a structure from the Materials Project or the Crystallography Open Database and relaxing it with the learned potential PET-OMat"}, "values": {"drift_mobility_300K_cm2_per_V_s": 1100, "weighted_mobility_300K_cm2_per_V_s": 40, "diffusion_coefficient_300K_cm2_per_s": 28, "momentum_relaxation_time_300K_fs": 74, "acoustic_branches_share_of_resistance_to_nearest_5_percent": 0, "conductivity_mass_300K_in_electron_masses": 0.12, "density_of_states_mass_of_all_valleys_300K_in_electron_masses": 0.11, "effective_density_of_states_300K_1e19_per_cm3": 0.091, "modelled_seebeck_coefficient_at_1e18_per_cm3_300K_microvolt_per_K": -200, "modelled_highest_power_factor_300K_microwatt_per_cm_K2": 7.2, "electronic_permittivity": 6.4, "static_permittivity": 9.8, "highest_phonon_energy_meV": 24}, "ground_state": {"method": "r²SCAN+rVV10", "program": "our DFT code", "energy_above_hull_meV_per_atom": 11, "magnetic_order": "none"}, "notes_on_the_results": {"notes": ["The electrons lie in one valley at Γ.", "The Seebeck coefficient and the power factor are from a model with these carriers alone, in which the conductivity is a power of the energy, fitted to the Boltzmann equation's solution. The power factor is the highest within the doping that the model covers, at about 2 × 10¹⁸ per cm³. The model leaves out scattering by dopants, screening by their carriers, and phonon drag. In our tests on 19 samples of seven crystals, within the doping that it covers, the model gave 0.3 to 1.4 times the measured Seebeck coefficients, and typically 0.8 times. It gave 1.2 to 6 times four measured power factors.", "With PBEsol's own bands (conductivity mass 0.056 mₑ) and electronic permittivity (7.9), the mobility would be about 3.9 times as high. With a third as many wavevectors for the carriers, the mobility is 5% higher.", "PBEsol's direct gap at the edge is only 0.39 eV, so it mixes the valence and conduction states too much, which tends to make the mobility too high."]}, "run_times": {"this_property": ["ABINIT, PBEsol search for band valleys with its ground state (8 atoms): 5.2 min on 32 vCPUs (AMD EPYC).", "ABINIT, PBEsol DFPT electron–phonon coupling with its ground state and iterative Boltzmann mobilities (8 atoms, 3×3×3 q-mesh, k-meshes up to 86×86×86 near the band edge): 76 min on 60 vCPUs (Intel Xeon)."]}}